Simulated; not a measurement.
{"molecule": "NbOCl2", "what": "The cross section and rate for the ionisation of dichlorooxoniobium by electrons, with its polarisability, in the gas", "formula": "Cl2NbO", "about": "Each species is calculated as one molecule in vacuum, in its lowest form found. Molecules are chosen to fill series, and some have never been made.", "series": ["The ions of MOCl2, in the gas", "The ions of Nb(O)X2, in the gas", "The ions of NbOClₙ, in the gas"], "method": {"structure": "The lowest form found of the neutral, a doublet, from starts that the learned potential OrbMol-v2 proposed. It was relaxed in ωB97X-D3(BJ), in PySCF.", "cross_section": "The binary-encounter-Bethe (BEB) model of Kim and Rudd (Phys. Rev. A 50, 3954), a formula with no fitted constant, on the binding and kinetic energies of Hartree–Fock orbitals from PySCF 2.15.1. Those are in def2-TZVP. The level with the largest share (95%) of the orbital that ωB97X-D3(BJ)'s ion lacks is moved to ωB97M-V's vertical ionisation energy, as is any that lies above that, and the others keep Hartree–Fock's energies, which are often too deep. The rates depend strongly on those levels, so they're rougher than the peak. It's the total over all the ions that a collision gives, but leaves out excitation followed by autoionisation. Orbitals of like energies are listed together. Atoms beyond Ne have that basis uncontracted, and SBKJC core potentials, after Huo and Kim (Chem. Phys. Lett. 319, 576). Ionisation from those cores is left out.", "on_G₀W₀'s_levels": "The same sum, on ωB97X-D3(BJ)'s orbitals in that basis, with their binding energies from PySCF's G₀W₀ (density-fitted, by analytic continuation), and with no level moved. Each estimates a band of the photoelectron spectrum, without spin–orbit coupling, though beyond about 20 eV a real band often breaks up into satellites. Levels that DFT puts deeper than 40 eV only keep DFT's energies, and are marked so. A level's make-up is Löwdin's, in the free atoms' orbitals. Each spin has levels of its own, which only roughly stand for the ion's multiplets.", "dipole_and_polarisability": "ωB97M-V without its VV10 term, in PySCF, with all electrons in x2c-TZVPPall and diffuse functions. The polarisability is the electronic part alone, from the dipole in small static fields."}, "checks_against_measurements": ["On 1 measured peak cross section of a transition metal's compound, BEB on Hartree–Fock's levels is off by 0.30 Å² (2.0%), but that is too few to judge. BEB on G₀W₀'s levels is off by 9.7%.", "The rates, and the cross sections away from the peak, aren't checked.", "On 23 measured first photoelectron bands of transition metals' compounds (mostly closed shells), G₀W₀ is off by a mean of 0.25 eV (2.6%) and at most 0.7 eV, which passes the limit of 5% that was set beforehand. Their deeper levels aren't checked.", "On 16 measured polarisabilities (of hydrides, halides, three metallocenes and OsO4), ωB97M-V is off by a mean of 0.31 Å³ (3.6%), which passes the limit of 6% that was set beforehand, as do its trends. It had no case like this one, so this counts as unchecked."], "vertical_ionisation_energy_eV": {"ωB97M-V": 9.09, "PBE0-D3(BJ)": 9.05, "r²SCAN-D4": 8.92, "B2GP-PLYP-D3(BJ)": 8.89, "CCSD(T)": 9.01}, "Hartree–Fock_orbitals_[binding_eV,kinetic_eV,electrons]": [[11.1, 39.4, 1, "moved to the ionisation energy"], [12.9, 31.7, 1], [13.2, 27.3, 4], [13.3, 23.1, 1], [13.5, 27.1, 2], [13.6, 22.7, 1], [13.7, 34.4, 1], [14.3, 46.9, 1], [15.0, 26.0, 1], [15.2, 55.2, 1], [15.4, 29.7, 1], [15.6, 40.3, 1], [15.6, 58.5, 2], [15.8, 45.0, 1], [29.6, 16.2, 4], [33.0, 81.2, 1], [33.8, 82.8, 1], [47.7, 45.9, 2], [50.0, 45.3, 4], [78.3, 30.9, 2], [560.4, 794.6, 2]], "BEB_cross_section_Å²": {"10 eV": 0.0656, "12 eV": 0.215, "15 eV": 1.04, "20 eV": 3.71, "30 eV": 7.24, "50 eV": 10.2, "70 eV": 10.9, "100 eV": 10.8, "200 eV": 8.7, "500 eV": 5.18, "1000 eV": 3.15}, "its_peak": {"eV": 78, "Å²": 11.0}, "BEB_rate_coefficient_for_Maxwellian_electrons_m³_per_s": {"kT = 2 eV": {"value": 1.8e-16, "with_the_methods'_highest_and_lowest_ionisation_energies": [1.8e-16, 1.9e-16]}, "kT = 3 eV": {"value": 1.7e-15, "with_the_methods'_highest_and_lowest_ionisation_energies": [1.7e-15, 1.7e-15]}, "kT = 5 eV": {"value": 1.3e-14, "with_the_methods'_highest_and_lowest_ionisation_energies": [1.3e-14, 1.3e-14]}, "kT = 10 eV": {"value": 7.1e-14, "with_the_methods'_highest_and_lowest_ionisation_energies": [7.1e-14, 7.2e-14]}}, "on_G₀W₀'s_levels": {"G₀W₀_levels_[binding_eV,kinetic_eV,electrons,make-up]": [[9.2, 38.4, 1, "67% Nb 4d"], [12.2, 32.8, 4, "79% Cl 3p"], [12.4, 24.6, 2, "92% Cl 3p"], [12.6, 32.8, 2, "78% Cl 3p"], [12.8, 23.2, 2, "84% Cl 3p"], [13.6, 53.1, 2, "67% O 2p, 28% Nb 4d"], [13.9, 41.0, 2, "49% Cl 3p, 28% O 2p"], [13.9, 46.3, 1, "40% Cl 3p, 37% O 2p"], [14.1, 37.9, 1, "50% Cl 3p, 24% Nb 4d"], [14.3, 41.8, 2, "38% O 2p, 30% Nb 4d"], [24.9, 16.4, 4, "90% Cl 3s"], [27.9, 83.6, 2, "79% O 2s"], [43.1, 45.6, 2, "98% Nb 4p", "DFT's"], [44.2, 45.2, 4, "94% Nb 4p", "DFT's"], [68.9, 31.0, 2, "97% Nb 4s", "DFT's"], [524.0, 793.8, 2, "100% O 1s", "DFT's"]], "BEB_cross_section_Å²": {"10 eV": 0.0578, "12 eV": 0.206, "15 eV": 1.67, "20 eV": 4.72, "30 eV": 8.62, "50 eV": 11.8, "70 eV": 12.5, "100 eV": 12.2, "200 eV": 9.76, "500 eV": 5.75, "1000 eV": 3.49}, "its_peak": {"eV": 75, "Å²": 12.5}, "BEB_rate_coefficient_for_Maxwellian_electrons_m³_per_s": {"kT = 2 eV": 2.4e-16, "kT = 3 eV": 2.3e-15, "kT = 5 eV": 1.6e-14, "kT = 10 eV": 8.6e-14}, "agreement": "Its first level, at 9.19 eV, is 1% above ωB97M-V's vertical ionisation energy. Its peak is 14% above that on Hartree–Fock's levels, and its rate at kT = 3 eV is 34% above theirs."}, "in_ωB97M-V": {"dipole_moment_D": 0.96, "mean_polarisability_Å³": 10.4}, "atoms_in_ωB97X-D3(BJ)_Å": "Nb 0.000 0.000 0.000; O 0.386 -1.628 0.068; Cl -2.111 0.488 -0.765; Cl 1.674 1.448 0.617", "run_times": ["ωB97X-D3(BJ) relaxations of a neutral species, with its vibrations, and its single points in four functionals and with spin–orbit coupling, and its ions at that structure, its Hartree–Fock orbitals and its dipole in small fields, in PySCF (4 atoms): 383 s on 4 vCPUs (Intel Xeon).", "ωB97X-D3(BJ) single points of a neutral and its cation, with the neutral's Hartree–Fock orbitals and G0W0 levels, in PySCF (4 atoms): 66 s on 4 vCPUs (AMD EPYC)."]}